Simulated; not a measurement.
{"subject": "Diffusion of one Ag adatom on Cu(110) under 3% of biaxial tension", "series": ["Adatoms on Cu(110) under 3% of biaxial tension, in which the adatom changes", "Ag adatoms on Cu(110), under strain, in which the biaxial strain changes"], "substrate": "The cell has Cu₈₄ and one adatom, in 10.37 × 11.00 Å at 90°, and is 23.1 Å high. It was cut from the fcc crystal (a = 3.561 Å in r²SCAN+rVV10), with close-packed rows along x, and its lowest 36 atoms are held. The clean slab was relaxed in each semilocal method, also from one random shake, which found nothing lower by over 0.02 eV. No other reconstruction was tried, whatever the real face does.", "method": {"r²SCAN+rVV10": "Plane-wave PAW in the DFT code, with a cutoff of 450 eV (the middle of a smooth one), 3 × 3 k-points centred on Γ, Gaussian smearing of 0.15 eV extrapolated to zero, and a dipole correction. Sites and saddles were run without spin, unless a test of each found a lower magnetic state. Each site and saddle is converged to 0.03 eV/Å on DFT's own forces, and each saddle's DFT curvature along its path is negative or nearly zero, unless a doubt says otherwise. Forces had an SCF tolerance of 1e-6 eV an atom, which is looser than the default. Each energy had the default, and the program's search for lower electronic states.", "PBEsol": "Converged in the same way at its own lattice constant (+0.1%), with a cutoff of 420 eV. Its points began at r²SCAN+rVV10's, and it had no search of its own for other sites or paths.", "RPBE": "Converged in the same way at its own lattice constant (+3.2%), with a cutoff of 420 eV. Its points began at r²SCAN+rVV10's, and it had no search of its own for other sites or paths.", "search": "The learned potential PET-MAD-S v1.6.0, corrected to this case's 18 r²SCAN+rVV10 points, proposed the structures. From 7 unlike places it found 1 site and traced 2 paths between sites, and 2 exchanges with one surface atom, of which DFT followed the lowest if it came within about 0.6 eV of the hops. Every energy here is DFT's, but which sites a saddle joins, and the stability of each point in other directions, rest on that corrected potential.", "left_out": "The energies have no zero-point or thermal part, and no spin–orbit coupling. The cell is neutral, and the surface has no defects but those named."}, "known_errors": ["No measurement on a strained, capped, alloyed or partly covered metal was compared. Against 87 measured barriers on flat faces, mostly of metals, r²SCAN+rVV10's median error is 26% (0.08 eV), more often too high than too low, which misses our mark of 20%. Between cases that share an adatom or a substrate and differ by over 0.1 eV, it has the right order in 169 of 186 pairs, with a mean error of 47% of the mean difference. The measurements have errors too, and those of different laboratories sometimes differ severalfold. On the 67 that all three have, the median errors are 25% in r²SCAN+rVV10, 26% in PBEsol and 19% in RPBE.", "Against 26 measured adsorption energies of metal atoms, nearly all on metals, r²SCAN+rVV10's median error is 26% (0.53 eV; always guessing the measured median gives 15%), and it binds too strongly in 21. That misses our mark of 10%.", "A harder search from other starts, begun on another potential, was made for 24 random cases of this sort. It changed none of 31 barriers by over 0.03 eV, and 2 more had a value in only one of the searches. Rearranged structures are only met by chance, and it met one over 0.1 eV below the usual search's lowest in 1 of those cases. In one its lowest site was 1.6 eV (20%) higher.", "In 15 random cases on flat metals, two more layers with a finer k-mesh and more vacuum changed barriers by a mean of 0.01 eV (2% of their mean size) and at most 0.03 eV, and adsorption energies by a mean of 0.04 eV (1% or less of their mean size) and at most 0.14 eV. In 1 case the larger cell gave no barrier. In one more the two cells' lowest sites were unlike structures, 2.8 eV apart.", "In 11 random cases on flat metals, a wider cell changed barriers by a mean of 0.01 eV (3% of their mean size) and at most 0.07 eV, and adsorption energies by a mean of 0.04 eV (1% of their mean size) and at most 0.11 eV. In one more the two cells' lowest sites were unlike structures, 1.1 eV apart."], "meanings": "An adsorption energy is from the clean slab and the free atom, and is negative where the atom binds. A barrier for hopping is the highest saddle on the lowest route that was found from the adatom's lowest site to a copy of it, less that site's energy. A structure counts as rearranged, and not as a site, if an atom of the slab has left its place, or if the adatom lies over 2 Å below where it would touch the slab from above (by covalent radii). In an exchange the adatom takes a surface atom's place, and that atom becomes the adatom. Its barrier also counts from the lowest site.", "energies_eV": {"barrier for hopping, in the easiest direction": {"r²SCAN+rVV10": 0.257, "PBEsol": 0.271, "RPBE": 0.214}, "barrier for hopping, in any other direction": {"r²SCAN+rVV10": 1.035, "PBEsol": 1.058, "RPBE": 0.758}, "barrier for exchange with a surface atom": {"r²SCAN+rVV10": 0.495, "PBEsol": 0.501, "RPBE": 0.442}, "adsorption energy": {"r²SCAN+rVV10": -3.157, "PBEsol": -3.099, "RPBE": -2.158}}, "agreement_between_methods": ["The barrier for hopping spans 0.057 eV among these 3 methods, or 23% of their mean size.", "The adsorption energy spans 0.999 eV among these 3 methods, or 36% of their mean size.", "Of the easiest hop and exchange, the easiest hop is lower in r²SCAN+rVV10, PBEsol and RPBE.", "They agree on the sign of each energy that more than one of them gives."], "rates_per_second": {"about": "At 25, 100, 250 and 400 °C, for crossing one copy of that saddle from the site that its barrier counts from, by transition-state theory with no tunnelling or recrossing. Every method takes r²SCAN+rVV10's prefactors, which treat the adatom alone, on a held slab, as a quantum harmonic oscillator. The prefactors haven't been checked against measurements, and an error of 0.1 eV in a barrier changes a rate 49-fold at 25 °C and 5.6-fold at 400 °C.", "hopping, in the easiest direction": {"prefactor": "1.6e12, 1.6e12, 1.6e12, 1.6e12 (from vibrations of 1.9, 3.0 and 3.9 THz at the site, and 3.7 and 3.8 THz across the saddle)", "r²SCAN+rVV10": "7.0e7, 5.3e8, 5.2e9, 1.9e10", "PBEsol": "4.1e7, 3.4e8, 3.8e9, 1.5e10", "RPBE": "3.8e8, 2.0e9, 1.4e10, 3.9e10", "fastest_over_slowest": "9.2, 5.9, 3.5, 2.7"}, "hopping, in any other direction": {"prefactor": "2.3e12, 2.3e12, 2.3e12, 2.3e12 (from vibrations of 1.9, 3.0 and 3.9 THz at the site, and 2.4 and 4.0 THz across the saddle)", "r²SCAN+rVV10": "7.3e-6, 2.4e-2, 2.4e2, 4.1e4", "PBEsol": "3.0e-6, 1.2e-2, 1.5e2, 2.7e4", "RPBE": "3.5e-1, 1.3e2, 1.1e5, 4.8e6", "fastest_over_slowest": "1.2e5, 1.1e4, 7.8e2, 1.8e2"}, "exchange with a surface atom": {"prefactor": "1.6e12, 1.6e12, 1.6e12, 1.6e12 (assumed to be that for hopping in the easiest direction, so these rates may be tenfold off or more)", "r²SCAN+rVV10": "6.7e3, 3.2e5, 2.7e7, 3.1e8", "PBEsol": "5.3e3, 2.7e5, 2.3e7, 2.8e8", "RPBE": "5.3e4, 1.7e6, 8.6e7, 7.6e8", "fastest_over_slowest": "9.9, 6.3, 3.7, 2.8"}}, "routes_in_r²SCAN+rVV10": {"barrier for hopping, in the easiest direction": "The route runs along the close-packed rows. On the corrected potential the route has 1 move, of 2.6 Å, and advances by (-2.6, 0.0) Å.", "barrier for hopping, in any other direction": "The route runs across the close-packed rows. On the corrected potential the route has 1 move, of 3.7 Å, and advances by (0.0, -3.7) Å.", "barrier for exchange with a surface atom": "On the corrected potential the Cu atom that is pushed out ends 4.7 Å from where the adatom was, across the close-packed rows."}, "sites_and_saddles_in_r²SCAN+rVV10": {"lowest site": {"place": "a hollow of the trough", "nearest_neighbours_A": "1 Cu at 2.51, 3 Cu at 2.63, 1 Cu at 2.64", "height_over_the_clean_slab's_outermost_atom_A": 1.35, "most_displaced_atom_of_the_slab": "Cu, by 0.08 Å", "adatom's_Bader_charge_e": -0.07, "adatom's_Hirshfeld_moment_muB": 0.0, "change_in_the_work_function_eV": -0.16, "atoms_around_the_adatom_A": "Ag 0.00 0.00 0.00; Cu 0.00 0.00 -2.51; Cu 1.30 -1.86 -1.33; Cu 1.30 1.86 -1.33; Cu -1.31 -1.86 -1.33; Cu -1.31 1.86 -1.33; Cu 2.60 0.00 -2.42; Cu -2.60 0.00 -2.42"}, "saddle of the hop in the easiest direction": {"energy_over_the_lowest_site_eV": 0.257, "place": "a long bridge, in the trough", "nearest_neighbours_A": "2 Cu at 2.47, 2 Cu at 2.71", "height_over_the_clean_slab's_outermost_atom_A": 1.36, "most_displaced_atom_of_the_slab": "Cu, by 0.21 Å", "adatom's_Bader_charge_e": -0.03, "adatom's_Hirshfeld_moment_muB": 0.0, "change_in_the_work_function_eV": -0.19, "adatom's_rough_share_of_the_motion_along_the_path": 0.91, "atoms_around_the_adatom_A": "Ag 0.00 0.00 0.00; Cu 0.00 -2.04 -1.39; Cu 0.00 2.04 -1.39; Cu 1.27 0.00 -2.39; Cu -1.27 0.00 -2.39; Cu -2.56 1.85 -1.33; Cu -2.56 -1.85 -1.33; Cu 2.57 -1.85 -1.33; Cu 2.57 1.85 -1.33; Cu 0.00 -1.85 -3.75; Cu 0.00 1.85 -3.75"}, "saddle of the hop in another direction": {"energy_over_the_lowest_site_eV": 1.035, "place": "a short bridge, on a row", "nearest_neighbours_A": "2 Cu at 2.47", "height_over_the_clean_slab's_outermost_atom_A": 2.03, "most_displaced_atom_of_the_slab": "Cu, by 0.07 Å", "adatom's_Bader_charge_e": 0.0, "adatom's_Hirshfeld_moment_muB": 0.0, "change_in_the_work_function_eV": -0.32, "adatom's_rough_share_of_the_motion_along_the_path": 0.97, "atoms_around_the_adatom_A": "Ag 0.00 0.00 0.00; Cu 1.36 0.00 -2.06; Cu -1.36 0.00 -2.06; Cu 0.00 1.82 -3.09; Cu 0.00 -1.83 -3.09; Cu 1.30 3.66 -2.03; Cu -1.30 3.66 -2.03; Cu 1.30 -3.67 -2.03; Cu -1.30 -3.67 -2.03; Cu 3.90 0.00 -2.03; Cu -3.91 0.00 -2.03"}, "saddle of the exchange": {"energy_over_the_lowest_site_eV": 0.495, "nearest_neighbours_A": "1 Cu at 2.51, 1 Cu at 2.52, 1 Cu at 2.55, 1 Cu at 2.77, 1 Cu at 2.78, 1 Cu at 2.80", "height_over_the_clean_slab's_outermost_atom_A": 0.74, "most_displaced_atom_of_the_slab": "Cu, by 1.79 Å, with its neighbours 1 Cu at 2.29, 1 Cu at 2.40, 1 Ag at 2.51, 1 Cu at 2.52, 1 Cu at 2.64 Å", "adatom's_Bader_charge_e": -0.11, "adatom's_Hirshfeld_moment_muB": 0.0, "change_in_the_work_function_eV": -0.05, "adatom's_rough_share_of_the_motion_along_the_path": 0.3, "atoms_around_the_adatom_A": "Ag 0.00 0.00 0.00; Cu -0.48 -2.46 0.09; Cu 1.32 0.96 -1.92; Cu -1.42 0.95 -1.89; Cu 2.52 -0.90 -0.71; Cu -0.05 2.68 -0.73; Cu -2.52 -0.99 -0.71; Cu -0.07 -0.92 -3.03; Cu 1.20 -2.76 -1.77; Cu -1.41 -2.82 -1.97; Cu 2.56 2.73 -0.73; Cu -2.65 2.73 -0.73; Cu 2.52 -0.94 -3.11; Cu -0.06 2.75 -3.13"}, "end of the exchange": {"nearest_neighbours_A": "1 Cu at 2.63, 1 Cu at 2.64, 1 Cu at 2.65, 1 Cu at 2.66, 1 Cu at 2.67, 1 Cu at 2.68, 1 Cu at 2.69, 1 Cu at 2.72", "height_over_the_clean_slab's_outermost_atom_A": 0.3, "most_displaced_atom_of_the_slab": "Cu, by 2.72 Å, with its neighbours 1 Cu at 2.31, 1 Cu at 2.38, 1 Cu at 2.45, 1 Cu at 2.54, 1 Ag at 2.63 Å", "place": "in the place of the atom that it pushed out", "adatom's_Bader_charge_e": -0.09, "adatom's_Hirshfeld_moment_muB": 0.0, "change_in_the_work_function_eV": -0.07, "atoms_around_the_adatom_A": "Ag 0.00 0.00 0.00; Cu -1.62 -1.92 0.80; Cu 1.31 1.83 -1.39; Cu 0.00 0.00 -2.65; Cu -1.33 1.84 -1.39; Cu 1.32 -1.86 -1.38; Cu 2.66 -0.01 -0.29; Cu -2.67 0.02 -0.27; Cu -1.32 -1.85 -1.49; Cu -0.07 -3.64 -0.25; Cu -0.01 3.64 -0.29; Cu 2.59 -0.01 -2.67; Cu -2.61 0.00 -2.67"}}, "clean_surface": {"work_function_eV": {"r²SCAN+rVV10": 4.5, "PBEsol": 4.54, "RPBE": 4.24}, "top_layer's_d_band_centre_from_the_Fermi_level_eV": {"r²SCAN+rVV10": {"Cu": -2.35}}}, "free_atom": {"moment_muB": {"r²SCAN+rVV10": 1.0, "PBEsol": 1.0, "RPBE": 1.0}}, "run_times": ["r²SCAN+rVV10 relaxation of a bulk metal in the DFT code (1 atoms): 8 s on 8 vCPUs (AMD EPYC).", "r²SCAN+rVV10 relaxation of a clean slab (84 atoms): 434 s on 16 vCPUs (AMD EPYC).", "search for sites and paths on the learned potential PET-MAD-S v1.6.0 (85 atoms): 222 s on 8 vCPUs (AMD EPYC).", "r²SCAN+rVV10 single points that steer the search in the DFT code, 3 runs (85 atoms): 10 to 17 s each on one H100.", "search for sites and paths on the learned potential PET-MAD-S v1.6.0, corrected to the DFT points so far, 2 runs (85 atoms): 245 to 279 s each on 8 vCPUs (AMD EPYC, Intel Xeon).", "r²SCAN+rVV10 points that settle a minimum, and its search for lower states, in the DFT code, 2 runs (85 atoms): 39 to 40 s each on one H100.", "r²SCAN+rVV10 points that settle a saddle, and its search for lower states, in the DFT code, 3 runs (85 atoms): 43 to 61 s each on one H100.", "r²SCAN+rVV10 single point of a clean slab, with the search for lower states, in the DFT code (84 atoms): 837 s on 16 vCPUs (AMD EPYC).", "r²SCAN+rVV10 states of a free atom in the DFT code (1 atoms): 28 s on 8 vCPUs (AMD EPYC).", "r²SCAN+rVV10 single points for the adatom's vibrations in the DFT code, 3 runs (85 atoms): 22 to 43 s each on one H100.", "PBEsol relaxation of a bulk metal in the DFT code (1 atoms): 7 s on 8 vCPUs (AMD EPYC).", "PBEsol relaxation of a clean slab, 2 runs (84 atoms): 41 to 439 s each on 16 vCPUs (AMD EPYC).", "PBEsol single point of a clean slab, with the search for lower states, in the DFT code (84 atoms): 490 s on 16 vCPUs (AMD EPYC).", "PBEsol states of a free atom in the DFT code (1 atoms): 9 s on 8 vCPUs (AMD EPYC).", "PBEsol points that settle a minimum, and its search for lower states, in the DFT code (85 atoms): 27 s on one H100.", "PBEsol points that settle a saddle, and its search for lower states, in the DFT code, 3 runs (85 atoms): 31 to 48 s each on one H100.", "RPBE relaxation of a bulk metal in the DFT code (1 atoms): 6 s on 8 vCPUs (AMD EPYC).", "RPBE relaxation of a clean slab, 2 runs (84 atoms): 35 to 494 s each on 16 vCPUs (AMD EPYC).", "RPBE single point of a clean slab, with the search for lower states, in the DFT code (84 atoms): 509 s on 16 vCPUs (AMD EPYC).", "RPBE states of a free atom in the DFT code (1 atoms): 10 s on 8 vCPUs (AMD EPYC).", "RPBE points that settle a minimum, and its search for lower states, in the DFT code (85 atoms): 46 s on one H100.", "RPBE points that settle a saddle, and its search for lower states, in the DFT code, 3 runs (85 atoms): 31 to 55 s each on one H100."]}